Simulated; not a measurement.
{"reaction": "Hf(NMe2)2(OiPr)2 → Hf(NMe2)(OiPr)2 + NMe2", "what": "Loss of NMe2 from bis(dimethylamido)diisopropoxohafnium as a radical, in the gas", "ligands": {"NMe2": "dimethylamido", "OiPr": "isopropoxo"}, "about": "Each species is calculated as one uncharged molecule in vacuum, in its lowest form found, whatever its form in a real solid, liquid or vapour. Molecules are chosen to fill series, and some have never been made.", "series": ["Loss of NMe2 from M(NMe2)2(OiPr)2 as a radical, in the gas", "Loss of NMe2 from Hf(NMe2)2Z2 as a radical, in the gas", "Loss of NMe2 from Hf(NMe2)ₙ(OiPr)₄₋ₙ as a radical, in the gas"], "method": {"program": "The DFT code, in Gaussian basis sets, with all electrons and scalar relativity (X2C).", "structures": "Shapes, conformers and spins were searched with the learned potential OrbMol-v2. The lowest few of each spin were then relaxed in PBE0-D3(BJ), which also gave the harmonic vibrations. That used x2c-TZVPPall on C and H, and the energies' basis on other atoms.", "energies": "Single points on those structures, each with a search for lower electronic states, in x2c-TZVPPall (quadruple zeta from K on) with added diffuse functions, and with no counterpoise correction. Open shells are unrestricted, and so is a singlet where that lowers it. Each species has the spin that is lowest in ωB97M-V, which is the main method. ωB97M(2) is a double hybrid. Its second-order term can fail badly for a partly filled d shell, above all in the first row.", "CCSD(T)": "On restricted Hartree–Fock orbitals, in x2c-TZVPPall, plus MP2's change on going to x2c-QZVPPall with added diffuse functions. Hf to Hg instead have cc-pwCVTZ-PP and cc-pwCVQZ-PP, with core potentials. The valence is correlated, with any shells just under it, and the rest is frozen. It isn't extrapolated to a complete basis.", "thermal_terms": "An ideal gas at 1 bar, of rigid rotors with PBE0-D3(BJ)'s unscaled harmonic vibrations. The entropy of modes under about 100 cm⁻¹ is damped by Grimme's formula. Only one conformer counts, so entropies and free energies of floppy molecules are rough. All the methods share these terms, and the spin–orbit shift.", "charges_and_bond_orders": "Intrinsic charges and spin populations come from the DFT code's own form of intrinsic atomic orbitals, and bond orders are Wiberg–Mayer indices in similar orbitals.", "spin_orbit_coupling": "Its shift is that of self-consistent two-component PBE0, in a triple-zeta basis with spin–orbit core potentials on heavy atoms. A light degenerate radical has its first-order lowering instead, and a free F, Cl or Br atom has its hydride's shift plus that lowering (an atom's from the DFT code's built-in PBE atom)."}, "check_against_measurements": "This reaction counts as unchecked, as the check had too few cases like it. On 30 measured transition metals' bond enthalpies (nearly all to F, Cl or methyl, and none of them to Zr or Hf), ωB97M-V is off by a mean of 18 kJ/mol (4.8%), and passes the marks that were set beforehand.", "check_of_the_search": "Of 139 random reactions that were searched again, with 2.5 times the effort and other random starts, 0 of 263 species and 2 of 32 saddles came out over 4 kJ/mol lower. The largest fall in a barrier was 41 kJ/mol (13%). The reaction enthalpies moved by a mean of 0.1 kJ/mol (0.04%). That leaves out 1 whose repeat hadn't ended.", "products_less_reactants": {"enthalpy_at_298_K_kJ_per_mol": {"ωB97M-V": 380.9, "PBE0-D3(BJ)": 362.7, "r²SCAN-D4": 351.9, "ωB97M(2)": 383.0, "CCSD(T)": 383.9}, "agreement": "The 5 values agree on its sign. They span 32 kJ/mol, or 8% of ωB97M-V's.", "its_parts_kJ_per_mol": {"ωB97M-V electronic energy": 390.0, "spin–orbit shift": 0.3, "PBE0-D3(BJ) zero-point energy": -10.4, "heating to 298 K": 1.1}, "PBE0-D3(BJ)_entropy_at_298_K_J_per_mol_K": 184, "ωB97M-V_Gibbs_energy_at_1_bar_kJ_per_mol": {"298 K": 326, "500 K": 287, "700 K": 250}, "D3(BJ)_dispersion's_part_of_PBE0's_value_kJ_per_mol": 21.6}, "the_broken_bond_in_PBE0-D3(BJ)": {"ligand": "NMe2", "distances_Å": {"Hf–N": 2.037}, "bond_order": 0.92, "relaxed_force_constant_N_per_m": 304, "ligand's_intrinsic_charge_e": -0.37, "ligand's_Bader_charge_e": -0.61, "electronic_energy_to_part_the_unrelaxed_fragments_kJ_per_mol": 399, "their_relaxation_afterwards_kJ_per_mol": {"the rest": -27, "the ligand": -1}}, "ceilings_on_the_rate": {"method": "A rough ceiling, as no path was searched: the equilibrium constant, times the rate at which the two products would rejoin if every collision of hard spheres 5 Å across did so, and at most kT/h. A barrier to rejoining, a change of spin or the need to line up makes the real rate lower, perhaps by powers of ten. It's the forward rate alone, in the high-pressure limit, so a small molecule at a reactor's pressure can be far slower, and a surface far faster. The rates aren't checked against measurements, and an error of 10 kJ/mol changes one 8-fold at 300 °C. The methods share their entropies, whose error can be tenfold too, and isn't in the spread.", "200 °C": {"log10_of_the_rate_per_s": {"ωB97M-V": -22.5, "PBE0-D3(BJ)": -20.5, "r²SCAN-D4": -19.3, "ωB97M(2)": -22.7, "CCSD(T)": -22.8}, "spread_across_methods_in_powers_of_ten": 3.5, "in_ωB97M-V": {"set_by": "the products' parting", "ΔH_kJ_per_mol": 379, "log10_of_the_prefactor_of_exp(−ΔH/RT)_per_s": 19.3}}, "300 °C": {"log10_of_the_rate_per_s": {"ωB97M-V": -15.2, "PBE0-D3(BJ)": -13.5, "r²SCAN-D4": -12.5, "ωB97M(2)": -15.4, "CCSD(T)": -15.5}, "spread_across_methods_in_powers_of_ten": 2.9, "in_ωB97M-V": {"set_by": "the products' parting", "ΔH_kJ_per_mol": 378, "log10_of_the_prefactor_of_exp(−ΔH/RT)_per_s": 19.3}}, "400 °C": {"log10_of_the_rate_per_s": {"ωB97M-V": -10.0, "PBE0-D3(BJ)": -8.6, "r²SCAN-D4": -7.8, "ωB97M(2)": -10.2, "CCSD(T)": -10.3}, "spread_across_methods_in_powers_of_ten": 2.5, "in_ωB97M-V": {"set_by": "the products' parting", "ΔH_kJ_per_mol": 377, "log10_of_the_prefactor_of_exp(−ΔH/RT)_per_s": 19.2}}}, "species": [{"species": "Hf(NMe2)2(OiPr)2", "name": "bis(dimethylamido)diisopropoxohafnium", "formula": "C10H26HfN2O2", "spin": "singlet", "starts_relaxed": {"by the learned potential": 48, "by DFT, until clearly higher": 2}, "in_PBE0-D3(BJ)": {"bonds_to_the_centre": [{"ligand": "NMe2", "count": 2, "distances_Å": {"Hf–N": 2.035}, "bond_order": 0.92, "relaxed_force_constant_N_per_m": 303, "ligand's_intrinsic_charge_e": -0.37}, {"ligand": "OiPr", "count": 2, "distances_Å": {"Hf–O": 1.926}, "bond_order": 0.99, "relaxed_force_constant_N_per_m": 355, "ligand's_intrinsic_charge_e": -0.37}], "angles_degrees": {"N–Hf–N": [106], "N–Hf–O": [106, 113], "O–Hf–O": [113]}, "centre's_charge_e": {"intrinsic": 1.47, "Bader": 2.56}, "dipole_moment_D": 0.25, "highest_filled_level_eV": -5.71, "orbital_gap_eV": 5.42, "zero_point_energy_kJ_per_mol": 939.7, "entropy_at_298_K_J_per_mol_K": 695, "strongest_harmonic_infrared_bands_[cm⁻¹,km/mol]": [[1203, 432], [1212, 241], [1227, 201], [2964, 492], [2995, 312]], "atoms_Å": "Hf 0.000 0.000 0.000; C -2.650 1.402 0.906; N -1.739 0.291 1.016; C -2.214 -0.712 1.937; H -2.265 2.149 0.210; H -2.804 1.896 1.877; H -3.640 1.085 0.547; H -2.359 -0.301 2.947; H -1.497 -1.535 2.024; H -3.174 -1.143 1.618; C 1.524 0.280 2.618; N 1.401 -0.480 1.398; C 2.386 -1.528 1.314; H 1.410 -0.358 3.507; H 0.756 1.056 2.675; H 2.503 0.776 2.698; H 2.265 -2.099 0.391; H 2.300 -2.232 2.155; H 3.412 -1.130 1.332; C 1.699 3.464 -0.027; C 1.144 2.776 -1.260; C 2.242 2.351 -2.216; O 0.380 1.666 -0.887; H 2.260 4.361 -0.295; H 2.369 2.785 0.509; H 0.890 3.751 0.647; H 0.478 3.476 -1.783; H 1.818 1.842 -3.083; H 2.929 1.664 -1.715; H 2.813 3.214 -2.565; C 0.149 -3.842 -1.557; C -0.590 -2.573 -1.937; C -2.086 -2.699 -1.716; O -0.081 -1.499 -1.204; H -0.199 -4.689 -2.151; H -0.016 -4.070 -0.501; H 1.221 -3.724 -1.719; H -0.409 -2.371 -3.002; H -2.504 -3.507 -2.320; H -2.293 -2.910 -0.664; H -2.592 -1.770 -1.984"}}, {"species": "Hf(NMe2)(OiPr)2", "name": "(dimethylamido)diisopropoxohafnium", "formula": "C8H20HfNO2", "spin": "doublet", "⟨S²⟩_in_ωB97M-V": 0.752, "starts_relaxed": {"by the learned potential": 40, "by DFT, until clearly higher": 2}, "in_PBE0-D3(BJ)": {"bonds_to_the_centre": [{"ligand": "NMe2", "count": 1, "distances_Å": {"Hf–N": 2.02}, "bond_order": 1.01, "relaxed_force_constant_N_per_m": 316, "ligand's_intrinsic_charge_e": -0.34}, {"ligand": "OiPr", "count": 2, "distances_Å": {"Hf–O": 1.913}, "bond_order": 1.02, "relaxed_force_constant_N_per_m": 392, "ligand's_intrinsic_charge_e": -0.37}], "angles_degrees": {"N–Hf–O": [116], "O–Hf–O": [128]}, "centre's_charge_e": {"intrinsic": 1.06, "Bader": 1.99}, "centre's_intrinsic_spin_population": 1.04, "dipole_moment_D": 0.64, "highest_filled_level_eV": -4.23, "orbital_gap_eV": 3.1, "zero_point_energy_kJ_per_mol": 726.5, "entropy_at_298_K_J_per_mol_K": 600, "strongest_harmonic_infrared_bands_[cm⁻¹,km/mol]": [[1052, 186], [1201, 199], [1211, 406], [1235, 234], [2977, 227]], "atoms_Å": "Hf 0.000 0.000 0.000; C -2.697 -0.639 1.328; N -2.004 0.038 0.257; C -2.916 0.734 -0.619; H -1.993 -1.164 1.978; H -3.263 0.068 1.951; H -3.410 -1.380 0.941; H -3.491 1.498 -0.077; H -3.638 0.045 -1.079; H -2.377 1.236 -1.426; C 0.279 1.831 -3.708; C 1.307 1.469 -2.652; C 2.345 0.495 -3.178; O 0.663 0.928 -1.536; H -0.454 2.528 -3.302; H -0.246 0.933 -4.042; H 0.756 2.296 -4.573; H 1.818 2.387 -2.332; H 2.883 0.921 -4.028; H 3.070 0.251 -2.400; H 1.862 -0.429 -3.501; C 2.781 -2.611 1.151; C 1.829 -1.838 2.044; C 1.004 -2.755 2.927; O 0.980 -1.046 1.267; H 2.220 -3.285 0.499; H 3.359 -1.929 0.525; H 3.477 -3.205 1.746; H 2.417 -1.169 2.686; H 1.647 -3.353 3.576; H 0.409 -3.433 2.311; H 0.327 -2.173 3.553"}}, {"species": "NMe2", "name": "dimethylaminyl radical", "formula": "C2H6N", "smiles": "C[N]C", "spin": "doublet", "⟨S²⟩_in_ωB97M-V": 0.754}], "run_times": ["search over shapes, conformers and spins, with the learned potential OrbMol-v2, 3 runs (9 to 41 atoms): 11 to 544 s each on 4 vCPUs (AMD EPYC).", "PBE0-D3(BJ) relaxations and vibrations, in the DFT code, 2 runs (32 to 41 atoms): 1,074 to 1,097 s each on 16 vCPUs (AMD EPYC).", "single points in four functionals, with PBE0's charges and bond orders, in the DFT code, 2 runs (32 to 41 atoms): 308 to 338 s each on 16 vCPUs (AMD EPYC).", "PBE0-D3(BJ) relaxations and vibrations, in the DFT code (9 atoms): 16 s on 4 vCPUs (AMD EPYC).", "single points in four functionals, with PBE0's charges and bond orders, in the DFT code (9 atoms): 31 s on 4 vCPUs (AMD EPYC).", "PBE0 single points without and with spin–orbit coupling, in the DFT code, 2 runs (32 to 41 atoms): 37 to 184 s each on 16 vCPUs (AMD EPYC).", "CCSD(T) in a triple-zeta basis, and MP2 in a quadruple-zeta one, in the DFT code, 2 runs (32 to 41 atoms): 162 to 539 s each on one H200.", "PBE0 single points without and with spin–orbit coupling, in the DFT code (9 atoms): 23 s on 4 vCPUs (AMD EPYC).", "CCSD(T) in a triple-zeta basis, and MP2 in a quadruple-zeta one, in the DFT code (9 atoms): 28 s on 8 vCPUs (AMD EPYC).", "PBE0-D3(BJ) single points of the two unrelaxed fragments, in the DFT code (32 atoms): 30 s on 16 vCPUs (AMD EPYC)."]}